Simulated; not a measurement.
{"formula": "NiCo4S8", "space_group": "F-43m", "property": "magnetic ordering temperature, exchange couplings and magnons", "method": {"name": "r²SCAN linear response, with a classical Monte Carlo", "program": "The DFT code and UppASD 6.0.2"}, "notes": ["The spins are turned slightly, with all the electrons free to relax, and the energy is mapped on E = −Σ J e·e over pairs of unit vectors, so a positive J favours parallel spins.", "The Curie–Weiss temperature is much rougher than an ordering temperature, and can have the wrong sign where couplings compete.", "A coupling's neighbours are the number of such pairs that an atom of its first site has, on average.", "The remaining notes are on the crystal's structure and ground state.", "Without a U, r²SCAN can turn an insulating sulfide or selenide with moments into a metal, as r²SCAN did GaV₄S₈ in our tests, though most such metals had no gap in HSE06 either."], "caution": "Some of these results are doubtful; see the notes after them.", "values": {"neel_temperature_K": 51, "mean_field_temperature_K": 79, "curie_weiss_temperature_K": -157, "model_keeps_the_order": true, "magnon_bandwidth_meV": 56, "fastest_magnon_speed_km_per_s": 46, "mean_spins_with_what_they_induce_μB": {"Ni": 0.77}, "chief_couplings": [{"pair": "Ni–Ni", "distance_Å": 6.59, "neighbours": 6, "spins": "opposed", "J_meV": -0.29}, {"pair": "Ni–Ni", "distance_Å": 6.59, "neighbours": 6, "spins": "parallel", "J_meV": -0.05}, {"pair": "Ni–Ni", "distance_Å": 9.32, "neighbours": 6, "spins": "opposed", "J_meV": -4.35}, {"pair": "Ni–Ni", "distance_Å": 11.41, "neighbours": 18, "spins": "67% opposed", "J_meV": 0.04}, {"pair": "Ni–Ni", "distance_Å": 11.41, "neighbours": 6, "spins": "parallel", "J_meV": -0.03}, {"pair": "Ni–Ni", "distance_Å": 13.17, "neighbours": 12, "spins": "parallel", "J_meV": -0.49}, {"pair": "Ni–Ni", "distance_Å": 14.73, "neighbours": 24, "spins": "half opposed", "J_meV": -0.2}, {"pair": "Ni–Ni", "distance_Å": 17.43, "neighbours": 48, "spins": "half opposed", "J_meV": -0.06}, {"pair": "Ni–Ni", "distance_Å": 18.63, "neighbours": 6, "spins": "parallel", "J_meV": -0.29}]}, "structure": {"cell": {"a": 9.316}, "sites": [["Ni", "4a", 0, 0, 0], ["Co", "16e", 0.3782, 0.3782, 0.3782], ["S", "16e", 0.134, 0.134, 0.134], ["S", "16e", 0.6146, 0.6146, 0.6146]], "relaxed_in": "r²SCAN", "starting_structure": "a calculated one from the Alexandria database"}, "ground_state": {"method": "r²SCAN", "program": "dft", "energy_above_hull_meV_per_atom": 52, "magnetic_order": "antiferromagnetic", "kind_of_order_is_decided_in_this_method": false}, "notes_on_the_results": {"notes": ["The state that began with all its spins parallel has lost its moments, and lies 3.7 meV per spin above this order in r²SCAN, which is far less than parallel spins do in the model. So its spins don't follow the model, and none of these values can be relied on.", "In this calculation it is a metal.", "All of one atom's couplings add up to: Ni +21.5 meV. In such a sum each counts as positive where it favours this order. The model fades them out between 12 and 24 Å, and each sum is of the faded ones, though the chief couplings are given whole. Pairs that the crystal's symmetry relates have different couplings in this order, which no Heisenberg model on a rigid lattice would give. The couplings are therefore averaged for all but the magnons, and then add up to: Ni +20.3 meV. In the model, parallel spins lie 31 meV per spin above this order, with the structure held.", "In the model this order is stable against every small turn, so no spiral, canting or other order lies lower.", "Moments this small change their size as they turn, which the model leaves out, so the temperatures may be wrong by a factor of two or more. Couplings that oppose this order cancel 35% of those that favour it. The Monte Carlo's figure is sensitive to errors in that share.", "The magnons are from linear spin-wave theory without anisotropy. The higher magnons would be broadened by the electrons' spin flips. The model holds these small moments at a fixed size, so its magnons may be far off.", "The response is on a k-mesh of 256 points, with a smearing of 0.1 eV.", "A metal's distant couplings converge slowly. In our test on 142 metals of up to 16 atoms, by the force theorem, a k-mesh 1.5 times as fine, with the couplings faded out by 36 Å, changed the mean-field temperature by a median 1%. It changed those stiffnesses and magnon speeds that we would give as values by a median 3%, and one in ten by over 14%, and it reversed the order's stability against small turns in 9 of the metals.", "The remaining notes are on the crystal's structure and ground state.", "The magnetic order is undecided, since the lowest states are too close to rank with confidence. Only some starts reach its moments, and DFT often gives such a metal moments that the real one lacks, so this one's may not be real."]}, "run_times": {"this_property": ["r²SCAN single point (26 atoms, 32 k-points, spin-polarised, light settings): 23 s on 4 vCPUs (AMD EPYC).", "r²SCAN single point with exchange couplings (26 atoms, 256 k-points, spin-polarised): 16 min on 16 vCPUs (Intel Xeon).", "UppASD, classical Heisenberg Monte Carlo temperature scan with the model's ground state and spin waves (2 spins and 320 couplings per cell, supercells of some thousands of spins): 3.1 min on 2 vCPUs (AMD EPYC).", "Together these used 4.5 vCPU-hours."]}}